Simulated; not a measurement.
{"formula": "BaV2O6", "space_group": "C222", "property": "point defect", "of": {"defect": "O vacancy", "site": ["O", "8l", 0.1671, 0.001, 0.7005]}, "method": {"name": "DD-RSH-CAM supercell at one k-point, with the atoms held where r²SCAN left them after a search in PBEsol, and corrected for its size", "program": "Our DFT code for the hybrid's energies, with VASP 6.6.1 for the search and the defect's orbitals, our DFT code for the band gap and the permittivities, and pydefect 0.10.1 for the correction", "known_error": "Seven anion vacancies' levels were 0.2 eV from measured ones on average. Those checks against measurement, and any on this hybrid's levels in the notes, took its energies from VASP, and weren't repeated with our DFT code's, which are used here."}, "notes": ["Only the nearest neighbours are listed, so longer bonds may be left out.", "The remaining notes are on the crystal's structure and ground state.", "In our tests on thirteen oxides of pentavalent V, the gap in r²SCAN was from 13% narrower than the measured one to 30% wider, and more often wider."], "caution": "Some of these results are doubtful; see the notes after them.", "structure": {"cell": {"a": 8.479, "b": 12.667, "c": 7.929}, "sites": [["Ba", "2a", 0, 0, 0], ["Ba", "4h", 0, 0.1638, 0.5], ["V", "4k", 0.25, 0.25, 0.9346], ["V", "8l", 0.176, 0.4265, 0.2599], ["O", "4j", 0, 0.5, 0.2464], ["O", "8l", 0.094, 0.2257, 0.8178], ["O", "8l", 0.1671, 0.001, 0.7005], ["O", "8l", 0.1686, 0.3402, 0.4124], ["O", "8l", 0.2244, 0.3668, 0.0615]], "relaxed_in": "r²SCAN", "starting_structure": "a calculated one from the Materials Project"}, "values": {"host_band_gap_eV": 6.23, "stable_charges": [2, 1, 0], "further_charges_may_be_stable": true, "transition_levels": [{"charges": "+2/+1", "above_valence_band_eV": 3.35, "below_conduction_band_eV": 2.88}, {"charges": "+1/0", "above_valence_band_eV": null, "below_conduction_band_eV": null}]}, "ground_state": {"method": "r²SCAN", "program": "our DFT code", "energy_above_hull_meV_per_atom": 0, "magnetic_order": "none"}, "notes_on_the_results": {"notes": ["Charges from +2 to 0 were calculated, in a supercell of 81 atoms whose images lie 11.0 Å apart. There, at one mean-value k-point, away from Γ, VASP relaxed six defect structures with PBEsol, and then, with r²SCAN, the best at each charge that the defect held. A relaxation stops, often at its first step in the second functional, once it is predicted to gain under 4 meV more in the first or 8 meV in the second, and that gain is counted. One that runs out of steps may have up to 50 meV left. The size correction (after Kumagai and Oba) uses a static permittivity taken as 8 to 32 by axis. In our DFT code's perturbation theory with r²SCAN a polar vibration is too near zero in frequency to fix the permittivity, and that vibration is taken as real and very soft. Of the two sites on which it settled, it is on the one that is lowest in PBEsol at a charge of +2. Its other charges were started only there, and on another site its levels may differ. Of the five sites that O has, only three were calculated.", "VASP then ran DD-RSH-CAM on three of the defect's structures and on the perfect cell, with the atoms held. Those are the states that were stable in r²SCAN or might become so, and the hybrid hasn't tested any other charge. The valence-band top is the perfect cell's highest level, moved by r²SCAN's step from its k-point to the true top, and the gap of 6.2 eV is DD-RSH-CAM's by our DFT code. DD-RSH-CAM's share of exact exchange falls from 100% at short range to 28% at long range, which is the inverse of the crystal's electronic permittivity, and is half way between at 0.4 Å. Where a band edge is made of d levels whose shell isn't full, DD-RSH-CAM's gap can be far too wide: by 1 to 3 eV in the monoxides from MnO to NiO (Liu et al., 2020, J. Phys.: Condens. Matter 32, 015502). In our tests it is 0.7 eV too wide in TiO₂, whose shell is empty, and in LiCoO₂, whose cobalt has no moment, it is 6.5 eV where HSE06 gives 4.2. Our DFT code then ran each of VASP's DD-RSH-CAM supercells again, with its own PAW files, starting from VASP's spins, and sought no other spin. The hybrid's energies and forces, the potentials for its size corrections and the perfect cell's levels are all our DFT code's. VASP's runs give only the shapes and heights of the defect's orbitals, which decide whether a state counts, and the atoms' shares of the spin.", "As the Fermi level rises through the gap, the defect's charge goes from +2 to +1, then 0. (+2/+1) lies 3.35 eV above the valence-band top and 2.88 eV below the conduction-band bottom. (+1/0) isn't settled: at a charge of 0, a further electron may well be held like the one before it, but this method can't show by how much. It isn't known whether the defect can turn negative.", "Counting from the valence-band top, the study from r²SCAN's energies, in HSE06's gap of 4.3 eV, has (+2/+1) at 2.93 eV; (+1/0) not settled. That puts (+2/+1) 1.41 eV below HSE06's conduction-band bottom. That study's energy at a charge of +1 isn't plain r²SCAN's, whose self-interaction tends to spread a carrier. The trapped electron's energy is taken from its orbital, as calculated in the same structure without that carrier.", "At a charge of +2, one V atom nearby moves 1.1 Å away from the site, and then has 4 O at 1.62 to 1.80 Å. At a charge of +1, with one unpaired electron and 82% of the atoms' spin on one V, one V atom nearby moves 1.0 Å away from the site, and then has 4 O at 1.64 to 1.90 Å.", "At a charge of +2, DD-RSH-CAM leaves a force of 2.4 eV/Å, net of any in the perfect cell, on an atom, so that state might gain up to some tenths of an eV by relaxing. With self-interaction taken out, the study in r²SCAN traps an electron 1.41 eV from the conduction-band bottom, at a charge of +1. Methods can differ by half an eV or more on such a carrier, even on one structure.", "It didn't settle on every site, so a lower one may have been missed.", "The remaining notes are on the crystal's structure and ground state.", "Only estimates put some other structures of this formula higher, so one may still be lower. They rest partly on a stored DFT result in our DFT code's r²SCAN+rVV10, shifted by a fit to the scale of our DFT code's r²SCAN, and partly on a structure that a learned potential relaxed, and DFT didn't."]}, "run_times": {"this_property": ["Our DFT code, r²SCAN DFPT permittivity and Born charges with their ground state (27 atoms, 3×3×3 k-mesh, further k-points of its own for the field's response): 12 s on 16 vCPUs (AMD EPYC).", "Our DFT code, RPA@r²SCAN dielectric matrix at one q-point with its ground state (27 atoms, 1 k-point, 1,776 empty bands, 150 eV screening cutoff): 36 s on 16 vCPUs (AMD EPYC).", "Our DFT code, DD-RSH-CAM single point (27 atoms, 3×3×3 k-mesh): 2.6 min on 16 vCPUs (AMD EPYC).", "Our DFT code, DD-RSH-CAM's screened stand-in single point with band energies (27 atoms, 3×3×3 k-mesh, bands at 3 k-points): 4.5 min on 16 vCPUs (AMD EPYC).", "Our DFT code, r²SCAN single point (27 atoms, 3×3×3 k-mesh): 21 s on 4 vCPUs (AMD EPYC).", "Our DFT code, HSE06 single point with band energies (27 atoms, 3×3×3 k-mesh, bands at 3 k-points): 2.9 min on 16 vCPUs (AMD EPYC).", "Our DFT code, r²SCAN single point with band energies (27 atoms, 48 k-points, bands at 4 k-points): 30 s on 4 vCPUs (AMD EPYC).", "Our DFT code, r²SCAN DFPT Γ-point phonons, permittivity and Born charges with their ground state (27 atoms, 3×3×3 k-mesh, further k-points of its own for the field's response): 7.0 min on 4 vCPUs (Intel Xeon 6975P-C).", "pydefect, finite-size charge corrections, 15 runs: 2 to 5 s each on 4 vCPUs (AMD EPYC), summing to 43 s.", "Our DFT code, DD-RSH-CAM single point of a supercell, 4 runs (1 k-point): from 2.7 min (80 atoms) to 28 min (80 atoms, spin-polarised) on 4 vCPUs (Intel Xeon), summing to 47 min.", "Its runs, timed or not, include those on the perfect crystal, and the semilocal search for the defect's structures."]}}